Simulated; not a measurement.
{"formula": "Au4Zn2Ga", "space_group": "Cmcm", "property": "Mössbauer parameters", "of": {"nucleus": "197Au"}, "method": {"name": "r²SCAN", "program": "dft", "known_error": "Those of linear gold(I) were 11 to 38% too small, and those of square-planar gold(III) up to 1.9 mm/s off, most of all where the measured one is near zero."}, "notes": ["Spin–orbit coupling is left out, which can move the gradients at and beside Au. In our tests it moved some heavy elements' by next to nothing, and Bi's in Bi₂Se₃ by over half.", "The line was fitted to shifts from −1.47 to +2.45 mm/s, so one outside that range may be further off.", "The remaining notes are on the crystal's structure and ground state.", "The crystal's structure is within 0.1 Å of space group P6_3/mmc."], "caution": "Some of these results are doubtful; see the notes after them.", "values": {"sites": {"Au1": {"isomer_shift_mm_per_s": null, "quadrupole_splitting_mm_per_s": 0.67, "Vzz_1e21_V_per_m2": 6.3, "asymmetry": 0.12, "Vzz_axis": "at 66° to its shortest bond (to Zn)"}, "Au2": {"isomer_shift_mm_per_s": null, "quadrupole_splitting_mm_per_s": -0.21, "Vzz_1e21_V_per_m2": -1.94, "asymmetry": 0.16, "Vzz_axis": "along c (towards a neighbouring Zn)"}, "Au3": {"isomer_shift_mm_per_s": null, "quadrupole_splitting_mm_per_s": 0.16, "Vzz_1e21_V_per_m2": 1.45, "asymmetry": 0.25, "Vzz_axis": "towards a neighbouring Zn"}}}, "structure": {"cell": {"a": 4.435, "b": 7.595, "c": 13.939}, "sites": [["Au", "4a", 0, 0, 0], ["Au", "4c", 0, 0.3358, 0.25], ["Au", "8f", 0, 0.3301, 0.6331], ["Zn", "8f", 0, 0.335, 0.0594], ["Ga", "4c", 0, 0.0009, 0.25]], "relaxed_in": "r²SCAN", "starting_structure": "a calculated one from the Alexandria database"}, "ground_state": {"method": "r²SCAN", "program": "dft", "energy_above_hull_meV_per_atom": 64, "magnetic_order": "none"}, "notes_on_the_results": {"notes": ["The parameters are for atoms at rest. Velocities are for the γ ray of 77.3 keV. The splitting has the sign of eQVzz, for the ground level's tabulated quadrupole moment Q of +547 mb (Stone, IAEA, INDC(NDS)-0833, 2021). A site's number counts its element's sites in the structure's order.", "At Au1 the isomer shift comes out as +2.53 mm/s.", "At Au2 the isomer shift comes out as +2.71 mm/s.", "At Au2, a coarser mesh of k-points changes the quadrupole splitting by 0.02 mm/s.", "At Au3 the isomer shift comes out as +0.96 mm/s.", "At Au3, a coarser mesh of k-points changes the quadrupole splitting by 0.03 mm/s.", "By Löwdin's projections in the DFT code, Au1's d orbitals hold 9.79 electrons, and dxy + dx²−y² − (dxz + dyz)/2 − dz² is −0.03, with z along the axis of Vzz; Au2's d orbitals hold 9.65 electrons, and dxy + dx²−y² − (dxz + dyz)/2 − dz² is −0.06, with z along the axis of Vzz; Au3's d orbitals hold 9.76 electrons, and dxy + dx²−y² − (dxz + dyz)/2 − dz² is 0.00, with z along the axis of Vzz. These counts move charge from anions to cations, so they compare only between sites with like neighbours, and to about 0.03 electron. A positive imbalance makes Vzz more positive, but uneven p orbitals, which aren't counted, often outweigh it.", "The isomer shift is against a source in Pt, from the density at the nucleus by a straight line that is fitted to the measured shifts of 12 sites. It misses those by nearly a fifth of their range, so the shift isn't given as a value."]}, "run_times": {"this_property": ["r²SCAN single point with electric field gradients (14 atoms, 810 k-points): 2.9 min on 4 vCPUs (Intel Xeon).", "r²SCAN single point with electric field gradients on a coarser k-mesh as a check (14 atoms, 432 k-points): 62 s on 4 vCPUs (Intel Xeon).", "r²SCAN single point (14 atoms, 432 k-points): 26 s on 16 vCPUs (Intel Xeon).", "Together these used 23 vCPU-minutes."]}}